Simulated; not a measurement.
{"formula": "C2H6CoO6", "space_group": "P2_1/c", "property": "band gap and magnetic moments under pressure", "method": {"name": "r²SCAN+U+rVV10 (U = 2.3 eV on Co), from cells of slightly less and more volume with the shape and atoms relaxed, at 0 K", "program": "dft", "known_error": "In our tests of r²SCAN on nine mostly stiff crystals without moments, the gap's dE/d ln V was on average 1.0 eV from the measured one and its dE/dP 7 meV per GPa, though a soft crystal's error per GPa can be many times that, and those tests say nothing of a magnet's slopes."}, "notes": ["The remaining notes are on the crystal's structure and ground state.", "In our tests on oxides, the gap in r²SCAN with a U missed measured ones by 0.5 eV on average, and was about as often too wide as too narrow.", "r²SCAN+U+rVV10 can choose the wrong magnetic order, or give one to a crystal that really has none."], "values": {"gap_slope_with_pressure_meV_per_GPa": null, "gap_slope_with_log_volume_eV": null, "least_direct_gap_slope_with_log_volume_eV": null, "log_moment_slope_with_log_volume": null, "hydrostatic_bulk_modulus_GPa": null}, "structure": {"cell": {"a": 8.612, "b": 7.022, "c": 9.19, "beta": 97.24}, "sites": [["Co", "2a", 0, 0, 0], ["Co", "2d", 0.5, 0, 0.5], ["H", "4e", 0.036, 0.1563, 0.2759], ["H", "4e", 0.1699, 0.0347, 0.616], ["H", "4e", 0.2029, 0.0956, 0.2351], ["H", "4e", 0.2628, 0.6134, 0.446], ["H", "4e", 0.2886, 0.1054, 0.9802], ["H", "4e", 0.4139, 0.7345, 0.7402], ["C", "4e", 0.1722, 0.6078, 0.0664], ["C", "4e", 0.472, 0.2066, 0.2149], ["O", "4e", 0.0608, 0.7187, 0.0821], ["O", "4e", 0.0941, 0.1195, 0.1944], ["O", "4e", 0.2201, 0.0146, 0.9216], ["O", "4e", 0.2868, 0.6504, 0.9991], ["O", "4e", 0.4056, 0.0922, 0.2919], ["O", "4e", 0.4141, 0.2415, 0.5882]], "relaxed_in": "r²SCAN+U+rVV10 (U = 2.3 eV on Co)", "starting_structure": "a measured one from the Crystallography Open Database"}, "ground_state": {"method": "r²SCAN+U+rVV10", "program": "dft", "energy_above_hull_meV_per_atom": 82, "band_gap_eV": 3.63, "magnetic_order": "antiferromagnetic"}, "notes_on_the_results": {"notes": ["Under pressure the structure rearranges, with atoms moving by up to 0.14 Å, so the numbers that follow may be far off, and don't count as results. With 2% less and more volume (steps of 0.02 in ln V), and the shape and atoms relaxed, in the same magnetic order, the pressure changes by +0.60 and −0.57 GPa, which is a bulk modulus of 29.3 GPa. Each 1% of volume changes a by 0.19%, b by 0.64% and c by 0.14%, and the angles too. The r²SCAN+U+rVV10 gap changes by −41 meV when squeezed and by +36 meV when stretched, so dE/d ln V is 1.93 eV and dE/dP is −65.9 meV per GPa. The least direct gap changes by −47 meV when squeezed and by +41 meV when stretched, so its dE/d ln V is 2.20 eV and its dE/dP is −75.3 meV per GPa. The integral of the spin density's size, which is 0.20 μB per atom, changes by −0.02% when squeezed and by +0.02% when stretched, so d ln m/d ln V is 0.01."]}, "run_times": {"this_property": ["r²SCAN+U+rVV10 relaxation in a fixed cell, 9 runs (60 atoms, 72 k-points, spin-polarised): from 2.1 min (4 steps) to 8.3 min (8 steps) on 16 vCPUs, summing to 43 min.", "r²SCAN+U+rVV10 single point with band energies, 3 runs (60 atoms, 72 k-points, spin-polarised): from 41 s (bands at 55 k-points) to 1.8 min (bands at 48 k-points) on 16 vCPUs, summing to 3.5 min.", "Together these used 13 vCPU-hours."]}}